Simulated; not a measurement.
{"subject": "Diffusion of one W adatom on monolayer MoS₂ under 1.5% of biaxial tension", "series": ["Adatoms on monolayer MoS₂ under 1.5% of biaxial tension, in which the adatom changes", "W adatoms on monolayer MoS₂, under strain, in which the biaxial strain changes"], "substrate": "The cell has Mo₁₆S₃₂ and one adatom, in 12.88 × 12.88 Å at 60°, and is 18.6 Å high. The sheet is free-standing, with no atom held, and its unstrained r²SCAN+rVV10 lattice constant is 3.172 Å. The clean slab was relaxed in each semilocal method, also from one random shake, which found nothing lower by over 0.02 eV.", "method": {"r²SCAN+rVV10": "Plane-wave PAW in the DFT code, with a cutoff of 450 eV (the middle of a smooth one), 2 × 2 k-points centred on Γ, Gaussian smearing of 0.01 eV extrapolated to zero, and a dipole correction. Spin is collinear, with a free moment. Each site and saddle is converged to 0.03 eV/Å on DFT's own forces, and each saddle's DFT curvature along its path is negative or nearly zero, unless a doubt says otherwise. Forces had an SCF tolerance of 1e-6 eV an atom, which is looser than the default. Each energy had the default, and the program's search for lower electronic states.", "rev-vdW-DF2": "Converged in the same way at its own lattice constant (-0.1%), with a cutoff of 420 eV. Its points began at r²SCAN+rVV10's, and it had no search of its own for other sites or paths.", "PBEsol": "Converged in the same way at its own lattice constant (-1.0%), with a cutoff of 420 eV. Its points began at r²SCAN+rVV10's, and it had no search of its own for other sites or paths.", "HSE06+D3(BJ)": "Single points on r²SCAN+rVV10's structures, at 420 eV, with the search for lower electronic states. D3 has its published weights, under which its coefficients can jump along a path, so the barriers are HSE06's without it. Only each route's highest saddle was repeated.", "search": "The learned potential PET-MAD-S v1.6.0 and then PET-OMat-S v1.0.0, corrected to this case's 37 r²SCAN+rVV10 points, proposed the structures. From 6 unlike places it found 1 site and traced 2 paths between sites. Exchange with the surface's atoms isn't covered. Every energy here is DFT's, but which sites a saddle joins, and the stability of each point in other directions, rest on that corrected potential.", "left_out": "The energies have no zero-point or thermal part, and no spin–orbit coupling. The cell is neutral, and the surface has no defects but those named."}, "known_errors": ["Against 87 measured barriers on flat faces, mostly of metals, r²SCAN+rVV10's median error is 26% (0.08 eV), more often too high than too low, which misses our mark of 20%. Between cases that share an adatom or a substrate and differ by over 0.1 eV, it has the right order in 169 of 186 pairs, with a mean error of 47% of the mean difference. The measurements have errors too, and those of different laboratories sometimes differ severalfold. Only 9 of them aren't on metals (Ge(001), Si(001), TiO2(110), graphene), and there the median error is 31% (0.09 eV), or 26% in PBEsol.", "Against 26 measured adsorption energies of metal atoms, nearly all on metals, r²SCAN+rVV10's median error is 26% (0.53 eV; always guessing the measured median gives 15%), and it binds too strongly in 21. That misses our mark of 10%.", "A harder search from other starts, begun on another potential, was made for 10 random cases of this sort. It changed 1 of 8 barriers by over 0.03 eV (+0.03 eV), and 1 more had a value in only one of the searches. Rearranged structures are only met by chance, and it met one over 0.1 eV below the usual search's lowest in none of those cases. In one its lowest site was 0.4 eV (15%) higher.", "In 5 random cases on sheets, a wider cell changed barriers by a mean of 0.01 eV (2% of their mean size) and at most 0.02 eV, and adsorption energies by a mean of 0.03 eV (1% of their mean size) and at most 0.08 eV. In 1 case the larger cell gave no barrier."], "meanings": "An adsorption energy is from the clean slab and the free atom, and is negative where the atom binds. A barrier for hopping is the highest saddle on the lowest route that was found from the adatom's lowest site to a copy of it, less that site's energy. A structure counts as rearranged, and not as a site, if an atom of the slab has left its place, or if the adatom lies over 2 Å below where it would touch the slab from above (by covalent radii).", "doubts": ["Some of these results are doubtful; see the notes after them."], "energies_eV": {"adsorption energy": {"r²SCAN+rVV10": -2.09, "PBEsol": -2.705, "HSE06+D3(BJ)": -2.324}, "adsorption energy in the rearranged structure": {"r²SCAN+rVV10": -4.371}}, "not_found": ["rev-vdW-DF2 lacks a value where the adatom sank beneath the surface as it was relaxed from the leading method's site.", "r²SCAN+rVV10 has no barrier for hopping in the easiest direction, as the paths that were tried lead down into a rearranged structure."], "agreement_between_methods": ["The adsorption energy spans 0.615 eV among these 3 methods, or 26% of their mean size.", "They agree on the sign of each energy that more than one of them gives."], "sites_and_saddles_in_r²SCAN+rVV10": {"lowest site": {"place": "0.2 Å from the site above Mo", "nearest_neighbours_A": "1 S at 2.21, 2 S at 2.33, 1 Mo at 2.71", "height_over_the_clean_slab's_outermost_atom_A": 1.09, "most_displaced_atom_of_the_slab": "S, by 0.65 Å", "adatom's_Bader_charge_e": 0.98, "adatom's_Hirshfeld_moment_muB": 2.41, "cell's_moment_muB": 4.0, "highest_filled_and_lowest_empty_level_at_the_sampled_k_points_from_the_vacuum_eV": {"r²SCAN+rVV10": [-4.82, -4.21], "HSE06+D3(BJ)": [-5.04, -3.9]}, "atoms_around_the_adatom_A": "W 0.00 0.00 0.00; S 1.83 1.06 -0.66; S -1.90 0.82 -1.07; S -0.24 -2.06 -1.07; Mo -0.33 -0.19 -2.69; S 3.02 -2.00 -1.06; S -0.23 3.62 -1.06; Mo 3.04 -0.11 -2.55; Mo 1.42 2.69 -2.55; S -3.45 -1.99 -1.14; Mo 1.42 -2.92 -2.63; Mo -1.82 2.69 -2.63"}, "rearranged structure": {"energy_over_the_lowest_site_eV": -2.281, "nearest_neighbours_A": "1 S at 2.13, 2 S at 2.47, 2 Mo at 2.60", "height_over_the_clean_slab's_outermost_atom_A": 0.23, "most_displaced_atom_of_the_slab": "S, by 2.07 Å, with its neighbours 1 W at 2.13 Å", "adatom's_Bader_charge_e": 1.03, "adatom's_Hirshfeld_moment_muB": 0.0, "highest_filled_and_lowest_empty_level_at_the_sampled_k_points_from_the_vacuum_eV": {"r²SCAN+rVV10": [-5.92, -4.84]}, "atoms_around_the_adatom_A": "W 0.00 0.00 0.00; S 0.00 1.12 1.81; S -1.55 -1.92 -0.21; S 1.55 -1.92 -0.21; Mo -1.71 -0.17 -1.95; Mo 1.71 -0.17 -1.95; Mo 0.00 2.52 -1.77; S -3.23 0.79 -0.34; S 3.23 0.79 -0.34; Mo 0.00 -2.92 -1.81; S 0.00 0.75 -3.39; S -1.59 3.50 -0.25; S 1.59 3.50 -0.25"}}, "clean_surface": {"band_edges_on_a_Γ_centred_3x3_mesh_from_the_vacuum_eV": {"r²SCAN+rVV10": [-6.05, -4.64], "HSE06+D3(BJ)": [-6.31, -4.5]}, "the_same_at_the_k_points_of_the_adatom's_runs,_which_can_miss_the_edges": {"r²SCAN+rVV10": [-6.05, -4.45], "HSE06+D3(BJ)": [-6.31, -4.27]}}, "free_atom": {"moment_muB": {"r²SCAN+rVV10": 6.0, "rev-vdW-DF2": 6.0, "PBEsol": 6.0, "HSE06+D3(BJ)": 6.0}, "note": "Each is that method's lowest state, while the real atom has 4 unpaired electrons (by ASE's table)."}, "notes_on_the_results": {"doubts": ["The search met a structure in which the atom has gone beneath the surface, or displaced or reacted with its atoms, and which is 2.28 eV lower in r²SCAN+rVV10. So any barriers are those of a metastable adatom, and the barrier to that structure, which wasn't calculated, may be lower.", "The methods give the adatom unlike spins at its lowest site, with 2.4 μB in r²SCAN+rVV10, 0.0 μB in rev-vdW-DF2, 2.2 μB in PBEsol and 2.5 μB in HSE06+D3(BJ)."]}, "run_times": ["r²SCAN+rVV10 scan of a sheet's lattice constant in the DFT code (3 atoms): 13 s on 8 vCPUs (AMD EPYC).", "r²SCAN+rVV10 relaxation of a clean slab (48 atoms): 180 s on 16 vCPUs (AMD EPYC).", "search for sites and paths on the learned potential PET-MAD-S v1.6.0 (49 atoms): 106 s on 8 vCPUs (AMD EPYC).", "r²SCAN+rVV10 single points that steer the search in the DFT code, 4 runs (49 atoms): 132 to 338 s each on 16 vCPUs (AMD EPYC, Intel Xeon, Intel Xeon 6975P-C).", "search for sites and paths on the learned potential PET-OMat-S v1.0.0, corrected to the DFT points so far, 3 runs (49 atoms): 254 to 424 s each on 8 vCPUs (AMD EPYC).", "r²SCAN+rVV10 points that settle a minimum, and its search for lower states, in the DFT code, 3 runs (49 atoms): 381 to 677 s each on 16 vCPUs (AMD EPYC, AMD EPYC 9755, Intel Xeon).", "r²SCAN+rVV10 points that settle a saddle, and its search for lower states, in the DFT code (49 atoms): 250 s on 16 vCPUs (AMD EPYC).", "r²SCAN+rVV10 single point of a clean slab, with the search for lower states, in the DFT code (48 atoms): 331 s on 16 vCPUs (AMD EPYC 9755).", "r²SCAN+rVV10 states of a free atom in the DFT code (1 atoms): 31 s on 8 vCPUs (AMD EPYC).", "r²SCAN+rVV10 single point of a clean slab, for its band edges, in the DFT code (48 atoms): 10 s on 32 vCPUs (AMD EPYC).", "rev-vdW-DF2 scan of a sheet's lattice constant in the DFT code (3 atoms): 16 s on 8 vCPUs (AMD EPYC).", "rev-vdW-DF2 relaxation of a clean slab, 2 runs (48 atoms): 27 to 107 s each on 16 vCPUs (AMD EPYC 9755, Intel Xeon Platinum 8488C).", "rev-vdW-DF2 single point of a clean slab, with the search for lower states, in the DFT code (48 atoms): 84 s on 16 vCPUs (Intel Xeon).", "rev-vdW-DF2 states of a free atom in the DFT code (1 atoms): 30 s on 8 vCPUs (AMD EPYC).", "rev-vdW-DF2 points that settle a minimum, and its search for lower states, in the DFT code (49 atoms): 841 s on 16 vCPUs (Intel Xeon Platinum 8259CL).", "PBEsol scan of a sheet's lattice constant in the DFT code (3 atoms): 12 s on 8 vCPUs (AMD EPYC).", "PBEsol relaxation of a clean slab, 2 runs (48 atoms): 10 to 94 s each on 16 vCPUs (AMD EPYC 9755).", "PBEsol single point of a clean slab, with the search for lower states, in the DFT code (48 atoms): 43 s on 16 vCPUs (AMD EPYC 9755).", "PBEsol states of a free atom in the DFT code (1 atoms): 13 s on 8 vCPUs (AMD EPYC).", "PBEsol points that settle a minimum, and its search for lower states, in the DFT code (49 atoms): 237 s on 16 vCPUs (AMD EPYC 9755).", "HSE06+D3(BJ) single point of a clean slab, with the search for lower states, in the DFT code (48 atoms): 24 s on one H100.", "HSE06+D3(BJ) states of a free atom in the DFT code (1 atoms): 27 s on 8 vCPUs (AMD EPYC).", "HSE06+D3(BJ) single point of a clean slab, for its band edges, in the DFT code (48 atoms): 8 s on one H100.", "HSE06+D3(BJ) single points, with the search for lower states, in the DFT code (49 atoms): 732 s on 32 vCPUs (AMD EPYC 9755)."]}